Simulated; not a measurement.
{"step": "cyclo[CH(O)CHCH2CH2CHCH]* → cyclo[CH(O)CHCH2CHCHCH]* + H*", "face": "Ir(111)", "about": "Part of a network of reactions for the thermal atomic layer deposition of Ir on itself. The slab was cut from the crystal at rev-vdW-DF2's lattice (a = 3.859 Å), and is 11.1 Å thick, with its lowest 67% of atoms held. In rev-vdW-DF2's tests of this slab with Cl, CO and an adatom, a finer k-mesh than the energies' moved an energy of adsorption by up to 0.02 eV (1.0%), a wider cell (where the site was the same) by 0.05 eV (2.3%), and more held layers by 0.06 eV (2.9%), where the percentages are of those energies' mean size.", "method": "Plane-wave PAW DFT in our DFT code. rev-vdW-DF2 made the structures and vibrations, from starts that learned potentials proposed, and r²SCAN+rVV10, optB88-vdW and RPBE are single points on those structures. optB88-vdW is close kin to rev-vdW-DF2, so their agreement shows little, and RPBE has no dispersion, so it binds large fragments too weakly. A star marks what is adsorbed. Each fragment is alone in its cell on a clean face, where a film that grows is crowded and rough. Energies are electronic, with no zero-point energy unless they say so. The slab is Ir96, with its lowest 64 atoms held, in a cell of 1.03 nm² by 27.5 Å, with a dipole correction. Its k-mesh is 2×2 shifted for structures and 3×3 shifted for energies, which are extrapolated from a Gaussian smearing of 0.2 eV. Each energy had a search for lower electronic states. rev-vdW-DF2's also tested for a magnet, and the other methods have spin only where it found one. Wavenumbers are with the slab held still, so by the reduced mass the stretch of a bond to one of its atoms is too low, by up to about half where that atom is much the lighter. Reactants and products are each at their lowest found, and apart, from runs that aren't among those timed here. Atoms count as bonded within 1.22 times the sum of their covalent radii plus 0.1 Å, and hollows of different stacking aren't told apart.", "search": "The learned potential PET-MAD began 18 scans and 40 guesses with the bonds half made, and refined the lowest, which it also tried at 24 other places. Another learned potential climbed from 32 copies of the lowest tops. DFT tried 1 of the lowest paths, and a lower one may exist. Moves between sites and conformers are taken to be faster than the step. One calculator jumped between all these structures, which is the likely cause of any warning on its trajectory's energy.", "known_errors": ["Against 15 barriers of small molecules on Ru, Rh, Ir and NiAl, derived from measurements (three are those of functionals that match molecular beams, one of them RPBE), the mean absolute error was 0.41 eV (46% of the mean size) in rev-vdW-DF2, 0.50 (55%) in r²SCAN+rVV10, 0.35 (39%) in optB88-vdW and 0.16 (18%) in RPBE. On average rev-vdW-DF2 put the 7 from the gas 0.56 eV (77%) too low, the 5 splittings on the surface 0.29 eV (31%) too low and the 3 recombinations 0.28 eV (22%) too high. In rev-vdW-DF2, 29 differences between them of over 0.2 eV (0.87 on average) were 58% off, and 86% had the right sign. So rev-vdW-DF2 missed our pass mark (0.2 eV and 25%, with differences under 50% off and 85% right in sign). RPBE met it. Trends between faces are barely tested. No measured case had a halogen, a precursor or a large ligand, or was on Mo or a silicide.", "A random 162 steps were searched again on PET-MAD alone, about three times as hard and from another seed. In rev-vdW-DF2 its top was over 0.1 eV lower (about 14% of a typical barrier) in 24, and that much higher in 11. Only 10 of the lower ones were converged saddles that lead to the products, and those were at most 0.5 eV lower.", "As a test of the program alone, VASP made r²SCAN+rVV10 single points on the same structures for 1099 steps of smaller fragments without spin. Its barriers differed from our DFT code's by a mean 0.004 eV (0.6% of their mean size), and by at most 0.03."], "outcome": "The top is a saddle that was converged on DFT's forces, with a negative curvature along its mode. DFT relaxations from its two sides gave the structures before and after it. Those could stop at 0.05 eV/Å, so either may be a shelf and no true minimum.", "top_above_the_reactants_eV": {"rev-vdW-DF2": 0.24, "r²SCAN+rVV10": 0.2, "optB88-vdW": 0.34, "RPBE": 0.36, "range": "0.16 eV, 56% of their mean size (0.14 eV without RPBE)"}, "reaction_energy_eV": {"rev-vdW-DF2": -0.71, "r²SCAN+rVV10": -0.79, "optB88-vdW": -0.64, "RPBE": -0.56, "range": "0.23 eV, 34% of their mean size (0.15 eV without RPBE)", "signs": "agree"}, "rates": {"about": "By transition-state theory, at kT/h over the highest in free energy of the top and the two sides, with no tunnelling, diffusion or count of equivalent paths. Where two fragments meet, a constant is per site, and is to be multiplied by both coverages. The adsorbate's atoms vibrate harmonically on a rigid slab, with imaginary modes and those under 50 cm⁻¹ raised to that, which understates the entropy of what is loosely bound.", "°C": [200, 300, 400], "forward": {"rev-vdW-DF2_zero_point_change_to_the_top_eV": -0.11, "rev-vdW-DF2_prefactor_over_the_top_at_300_°C_per_s": "6.0e+12", "log10_rate_constant_per_s": {"rev-vdW-DF2": [11.3, 11.6, 11.9], "r²SCAN+rVV10": [11.7, 11.9, 12.1], "optB88-vdW": [10.2, 10.7, 11.1], "RPBE": [10.1, 10.6, 11.0], "range": [1.6, 1.3, 1.1], "range_without_RPBE": [1.5, 1.2, 1.0]}}, "backward": {"rev-vdW-DF2_zero_point_change_to_the_top_eV": 0.0, "rev-vdW-DF2_prefactor_over_the_top_at_300_°C_per_s": "5.8e+12", "log10_rate_constant_per_s": {"rev-vdW-DF2": [2.7, 4.5, 5.7], "r²SCAN+rVV10": [2.2, 4.1, 5.4], "optB88-vdW": [2.3, 4.1, 5.4], "RPBE": [3.0, 4.7, 5.9], "range": [0.8, 0.6, 0.5], "range_without_RPBE": [0.5, 0.4, 0.3]}}}, "in_rev-vdW-DF2": {"apart": {"cyclo[CH(O)CHCH2CH2CHCH]*": "O to 1 Ir; C to 1 Ir (×3)", "H*": "H to 1 Ir", "cyclo[CH(O)CHCH2CHCHCH]*": "O to 1 Ir; C to 1 Ir (×4)"}, "along_the_path": {"before": {"eV_against_the_top_on_the_structures_mesh": -0.21, "parting_C8–H10_Å": 1.15, "bonded": "O to 1 Ir; C to 1 Ir (×3); H to 1 Ir"}, "top": {"eV_against_the_top_on_the_structures_mesh": 0.0, "parting_C8–H10_Å": 1.45, "bonded": "O to 1 Ir; C to 1 Ir (×4); H to 1 Ir"}, "after": {"eV_against_the_top_on_the_structures_mesh": -0.63, "parting_C8–H10_Å": 2.33, "bonded": "O to 1 Ir; C to 1 Ir (×4); H to 2 Ir"}}, "at_the_top": {"bonds_to_the_slab_Å": {"O1–Ir(s)": [1.99], "C4–Ir(s)": [2.15], "C6–Ir(s)": [2.23], "C8–Ir(s)": [2.32], "H10–Ir(s)": [1.65], "C14–Ir(s)": [2.12]}, "own_bonds_Å": {"O1–C2": 1.41, "C2–C4": 1.52, "C4–C6": 1.43, "C6–C8": 1.5, "C8–C11": 1.52, "C2–C14": 1.54, "C11–C14": 1.52}, "bader_charge_e": -0.42, "bader_charges_e": {"O1": -0.92, "C2": 0.55, "C4": -0.08, "C6": -0.08, "C8": -0.08, "C11": 0.05, "C14": -0.1}, "work_function_eV": {"clean": 5.75, "with_it": 4.63}, "d_band_centre_of_the_bonded_atoms_when_clean_eV": -2.13, "largest_move_of_a_slab_atom_Å": 0.19, "wavenumbers_cm-1": "715i 126 135 151 267 344 370 416 454 461 473 490 547 591 667 790 803 836 877 916 926 979 1018 1030 1052 1069 1121 1153 1164 1209 1254 1260 1287 1298 1326 1376 1405 1996 2805 2849 2916 2928 2951 2997 3028", "structure_Å": "O1 0.00 0.00 2.04; C2 -1.15 0.58 2.60; H3 -0.99 0.55 3.71; C4 -2.38 -0.26 2.28; H5 -2.33 -1.29 2.64; C6 -3.67 0.35 2.17; H7 -4.54 -0.27 2.40; C8 -3.87 1.82 2.37; H9 -4.72 1.96 3.06; H10 -4.70 2.71 1.59; C11 -2.63 2.57 2.85; H12 -2.74 3.65 2.67; H13 -2.56 2.43 3.95; C14 -1.36 2.04 2.19; H15 -0.49 2.63 2.53; Ir(s) -0.04 -0.19 0.06; Ir(s) -2.84 -0.22 0.19; Ir(s) -4.18 2.21 0.10; Ir(s) -1.42 2.22 0.07"}}, "run_times": ["a search for a fragment's poses with the learned potential PET-MAD (111 atoms): 801 s on 16 vCPUs (AMD EPYC).", "a search for a step's saddles with the learned potential PET-MAD (111 atoms): 1,303 s on 16 vCPUs (AMD EPYC).", "rev-vdW-DF2 search for a saddle and its ends in our DFT code, with the learned potential PET-MAD choosing the steps (111 atoms): 628 s on 16 vCPUs (AMD EPYC).", "rev-vdW-DF2 relaxation of a slab in our DFT code (96 atoms): 58 s on 16 vCPUs (AMD EPYC).", "rev-vdW-DF2 single point on a slab in our DFT code, with a search for lower electronic states, 3 runs (96 to 111 atoms): 30 to 717 s each on 16 vCPUs (AMD EPYC).", "r²SCAN+rVV10 single point on a slab in our DFT code, with a search for lower electronic states, 2 runs (96 to 111 atoms): 206 to 300 s each on 16 vCPUs (AMD EPYC).", "optB88-vdW single point on a slab in our DFT code, with a search for lower electronic states, 2 runs (96 to 111 atoms): 52 to 124 s each on 16 vCPUs (AMD EPYC).", "RPBE single point on a slab in our DFT code, with a search for lower electronic states, 2 runs (96 to 111 atoms): 39 to 84 s each on 16 vCPUs (AMD EPYC).", "searches for saddles and their ends with a learned potential, and not DFT (111 atoms): 21 s on one shared H100.", "rev-vdW-DF2 force constants of an adsorbate by finite differences in our DFT code, 3 runs (111 atoms): 904 to 969 s each on 16 vCPUs (AMD EPYC)."]}